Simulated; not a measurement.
{"formula": "Sr2EuAsCl3", "space_group": "P4/mmm", "property": "band gap", "method": {"name": "HSE06, without phonons or spin–orbit coupling", "program": "our DFT code", "known_error": "In our tests on three rock-salt chalcogenides of divalent europium, HSE06's gap was 1 to 1.5 eV narrower than the measured one, and we have no test on its other compounds."}, "notes": ["Whether the gap is direct is judged in the zone of the magnetic cell, which is twice as large as the crystal's primitive cell and folds its bands.", "With divalent europium this gap depends on the code: VASP's is usually about 0.3 eV narrower than our DFT code's.", "HSE06 with spin–orbit coupling isn't set up here for magnets.", "The remaining notes are on the crystal's structure and ground state.", "r²SCAN can make the volume of a compound of divalent Eu 5% too small.", "r²SCAN puts europium's filled 4f states too high, so the real gap may be much wider than r²SCAN's.", "r²SCAN+rVV10 can choose the wrong magnetic order, or give one to a crystal that really has none."], "values": {"band_gap_eV": 1.86, "gap_type": "direct", "least_direct_gap_eV": 1.86, "band_gap_with_spin_orbit_eV": null}, "structure": {"cell": {"a": 6.029, "c": 5.993}, "sites": [["Sr", "2e", 0, 0.5, 0.5], ["Eu", "1a", 0, 0, 0], ["As", "1b", 0, 0, 0.5], ["Cl", "1d", 0.5, 0.5, 0.5], ["Cl", "2f", 0, 0.5, 0]], "relaxed_in": "r²SCAN+rVV10", "starting_structure": "a calculated one from the Open Quantum Materials Database"}, "ground_state": {"method": "r²SCAN+rVV10", "program": "our DFT code", "energy_above_hull_meV_per_atom": 36, "band_gap_eV": 0.46, "magnetic_order": "antiferromagnetic"}, "run_times": {"this_property": ["Our DFT code, HSE06 single point with band energies (14 atoms, 18 k-points, bands at 4 k-points, spin-polarised): 46 s on 16 vCPUs (Intel Xeon)."]}}